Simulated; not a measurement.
{"formula": "Sc3Co2Al", "space_group": "P4/mmm", "property": "relaxed structure and formation energy", "method": {"name": "r²SCAN", "program": "dft", "known_error": "On magnetic metals in our tests, it missed measured formation enthalpies by 0.08 eV per atom and volumes by 2% on average. Its competing phases and elements may have used any of our builds. Put on one zero, their energies agreed within 0.13 meV per atom in nine of ten, but about one magnetic run in fifty ended in another state."}, "notes": ["A learned potential took the relaxation's first steps, and DFT finished it. No distortion of lower symmetry was looked for, except any that an order of spins or orbitals brings, so the crystal may be unstable against one.", "The hull is built from a list of measured and predicted phases of these elements, in the same method. Most of those were relaxed by a learned potential and then loosely by DFT, which in a few left the potential's cell as it was.", "In our tests the cohesive energies of 22 transition metals missed by 0.4 eV per atom on average, and a compound carries its elements' errors in proportion.", "The states at the Fermi level are averaged over about 0.1 eV.", "A label such as Sc1 counts that element's sites, in the structure's order.", "The formation energy is relative to hcp Sc (ferromagnetic in r²SCAN, unlike the real metal; the moments lower that metal by about 40 meV per Sc atom), ferromagnetic fcc Co (lower in r²SCAN than its usual form) and fcc Al.", "Our list of phases has no other structure of this formula, so none was compared.", "r²SCAN puts the magnetic metals Cr, Fe and Co too low in energy beside many of their compounds, so one that has been made can seem unstable, most of all where that element is among its competing phases. In our tests, the formation energies of CoSb, Co₂P, Zr₂Co, HfCo₂, FeGe, FeSi and Cr₃Si lay about 0.1 to 0.2 eV per atom above measured ones, but those of Pt's alloys with Cr or Fe (CrPt₃, FePt, FePt₃ and Fe₃Pt) lay about as far below.", "r²SCAN can give a metal moments that are too large, or that the real one lacks, and can choose the wrong order."], "structure": {"cell": {"a": 3.215, "c": 9.835}, "sites": [["Sc", "1a", 0, 0, 0], ["Sc", "2g", 0, 0, 0.3105], ["Co", "2h", 0.5, 0.5, 0.1642], ["Al", "1d", 0.5, 0.5, 0.5]], "relaxed_in": "r²SCAN", "before_relaxation": {"source": "a calculated one from the Alexandria database", "space_group": "P4/mmm", "cell": {"a": 3.181, "c": 9.891}, "sites": [["Sc", "1a", 0, 0, 0], ["Sc", "2g", 0, 0, 0.3091], ["Co", "2h", 0.5, 0.5, 0.1607], ["Al", "1d", 0.5, 0.5, 0.5]]}}, "values": {"formation_energy_eV_per_atom": -0.393, "energy_above_hull_meV_per_atom": 0, "cohesive_energy_eV_per_atom": 4.58, "band_gap_eV": 0.0, "states_at_fermi_level_per_eV_per_atom": 0.37, "unenhanced_sommerfeld_coefficient_mJ_per_K2_per_mol_of_atoms": 0.87, "density_g_per_cm3": 4.57, "volume_Å3_per_atom": 16.94, "magnetic_order": "antiferromagnetic", "kind_of_order_is_decided_in_this_method": true, "net_moment_μB_per_formula_unit": 0.0, "dimensions_of_bonding": 3, "is_polar": false, "nearest_neighbours_Å": {"Sc–Co": 2.69, "Sc–Al": 2.94}, "neighbours": {"Sc1": "8 Co at 2.79 Å and 6 Sc (2 at 3.05 and 4 at 3.21 Å)", "Sc2": "4 Co at 2.69 Å, 4 Al at 2.94 Å and 5 Sc (1 at 3.05 and 4 at 3.21 Å)", "Co": "8 Sc (4 at 2.69 and 4 at 2.79 Å), 5 Co (4 at 3.21 and 1 at 3.23 Å) and 1 Al at 3.30 Å", "Al": "8 Sc at 2.94 Å, 4 Al at 3.21 Å and 2 Co at 3.30 Å"}, "lowest_mixture_of_other_formulas": [{"formula": "Sc2CoAl", "space_group": "P4/mmm", "share_of_atoms": 0.667, "formation_energy_eV_per_atom": -0.435, "structure_is_from": "Alexandria"}, {"formula": "ScCo", "space_group": "Pm-3m", "share_of_atoms": 0.333, "formation_energy_eV_per_atom": -0.295, "structure_is_from": "the Materials Project"}], "energy_above_that_mixture_meV_per_atom": -5}, "notes_on_the_results": {"notes": ["The relaxed crystal is itself among the listed phases, one from Alexandria."]}, "run_times": {"relaxation_and_ground_state": ["The learned potential PET-OMat, first guess at the structure, which DFT may not use (6 atoms): 9 s on 4 vCPUs (AMD EPYC).", "r²SCAN single point, 2 runs (6 atoms, spin-polarised): 13 s (100 k-points) and 21 s (432 k-points, light settings) on 4 vCPUs (AMD EPYC).", "r²SCAN relaxation, 3 runs (spin-polarised): from 11 s (6 atoms, 392 k-points, 6 steps) to 20 s (12 atoms, 192 k-points, 5 steps) on 16 vCPUs (AMD EPYC), summing to 43 s.", "r²SCAN single point, 14 runs: from 7 s (6 atoms, 432 k-points, light settings) to 23 s (12 atoms, 216 k-points, spin-polarised, light settings) on 4 vCPUs, summing to 3.8 min.", "r²SCAN single point, 6 runs (spin-polarised): from 9 s (12 atoms, 216 k-points, light settings) to 33 s (24 atoms, 128 k-points, light settings) on 16 vCPUs (AMD EPYC), summing to 90 s.", "r²SCAN single point with band energies (12 atoms, 484 k-points, bands at 126 k-points, spin-polarised): 20 s on 16 vCPUs (AMD EPYC).", "Together these used 59 vCPU-minutes."]}}